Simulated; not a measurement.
{"formula": "YPd3Ag2", "space_group": "Cmmm", "property": "plasma frequency and Fermi velocity", "method": {"name": "r²SCAN", "program": "The DFT code and BoltzTraP2 26.3.1", "known_error": "In our tests on 28 metals, its plasma frequencies missed the measured ones by 13% in the median and were mostly too high, most of all in the magnets Fe and FeSn, at 1.7 and 2.6 times the measured."}, "notes": ["BoltzTraP2 interpolated the bands from 335 irreducible k-points. The sums over the Fermi surface are at 300 K, without spin–orbit coupling. The plasma frequency is Drude's, unscreened. All electrons are taken to have one mean free path λ, which isn't calculated. Correlations that make electrons heavier are left out."], "structure": {"cell": {"a": 4.188, "b": 12.624, "c": 3.927}, "sites": [["Y", "2a", 0, 0, 0], ["Pd", "2c", 0.5, 0, 0.5], ["Pd", "4j", 0, 0.1688, 0.5], ["Ag", "4i", 0, 0.329, 0]], "relaxed_in": "r²SCAN", "starting_structure": "a calculated one from the Alexandria database"}, "values": {"plasma_frequency_eV": 4.81, "rms_fermi_velocity_1e5_m_per_s": 7.56, "resistivity_times_mean_free_path_1e-16_ohm_m2": 16.7, "lowest_plasma_frequency_eV": 4.11, "highest_plasma_frequency_eV": 5.12, "resistivity_times_mean_free_path_along_best_axis_1e-16_ohm_m2": 14.1, "resistivity_times_mean_free_path_along_worst_axis_1e-16_ohm_m2": 22.4}, "ground_state": {"method": "r²SCAN", "program": "dft", "energy_above_hull_meV_per_atom": 72, "magnetic_order": "none"}, "notes_on_the_results": {"notes": ["The plasma frequency is 5.12 eV along a, 5.12 along c and 4.11 along b, with a root mean square of 4.81. On their own k-mesh, these sums have 0.27 states per eV and atom at the Fermi level.", "The resistivity times λ is 14.1 × 10⁻¹⁶ Ω m² along c, 15.5 along a and 22.4 along b, with a harmonic mean of 16.7."]}, "run_times": {"this_property": ["r²SCAN single point with band energies (6 atoms, 400 k-points, bands at 129 k-points): 29 s on 4 vCPUs (Intel Xeon).", "r²SCAN single point with band energies, 2 runs (6 atoms, 400 k-points): 8 s (bands at 320 k-points) and 12 s (bands at 335 k-points) on 16 vCPUs.", "BoltzTraP2, band interpolation and Boltzmann transport, 2 runs (6 atoms, 3 bands): 8 s (129 irreducible k-points) and 9 s (335 irreducible k-points) on 4 vCPUs (Intel Xeon).", "Together these used 8.4 vCPU-minutes."]}}